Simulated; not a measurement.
{"formula": "BaBi2B4O10", "space_group": "P2_1/c", "property": "relaxed structure and formation energy", "method": {"name": "r²SCAN", "program": "dft", "known_error": "On oxides and halides in our tests, it missed measured formation enthalpies by 0.07 eV per atom and volumes by 1% on average. Its competing phases and elements may have used any of our builds. Put on one zero, their energies agreed within 0.13 meV per atom in nine of ten, but about one magnetic run in fifty ended in another state."}, "notes": ["A learned potential took the relaxation's first steps, and DFT finished it. No distortion of lower symmetry was looked for, except any that an order of spins or orbitals brings, so the crystal may be unstable against one.", "The values with spin–orbit coupling rest on a further run, with no atom moved. All the others leave it out. In our tests on four compounds of Pb, formation energies lay 0.12 eV per atom below measured enthalpies on average without the coupling, and 0.03 below with it.", "The hull is built from a list of measured and predicted phases of these elements, in the same method. Most of those were relaxed by a learned potential and then loosely by DFT, which in a few left the potential's cell as it was.", "Without spin–orbit coupling, which lowers free atoms of Tl, Pb, Bi and Po, the cohesive energy is too high.", "A label such as Bi1 counts that element's sites, in the structure's order.", "The formation energy is relative to bcc Ba, rhombohedral Bi, α-rhombohedral B and O₂ molecules.", "Our list of phases has no other structure of this formula, so none was compared.", "With spin–orbit coupling a gap in r²SCAN is usually too narrow, so it needn't be nearer the real one than the gap without."], "caution": "Some of these results are doubtful; see the notes after them.", "values": {"formation_energy_eV_per_atom": -2.389, "energy_above_hull_meV_per_atom": 0, "cohesive_energy_eV_per_atom": 5.91, "band_gap_eV": 3.92, "gap_is_direct": false, "least_direct_gap_eV": 3.96, "density_g_per_cm3": 6.37, "volume_Å3_per_atom": 11.64, "magnetic_order": "none", "formation_energy_with_spin_orbit_eV_per_atom": -2.334, "band_gap_with_spin_orbit_eV": 3.51, "least_direct_gap_with_spin_orbit_eV": 3.55, "dimensions_of_bonding": 3, "is_polar": false, "nearest_neighbours_Å": {"B–O": 1.35, "Bi–O": 2.13, "Ba–O": 2.76}, "neighbours": {"Ba": "12 O at 2.76 to 3.19 Å [1 more O at 3.66 Å]", "Bi1": "6 O at 2.15 to 2.91 Å [1 more O at 3.12 Å]", "Bi2": "7 O at 2.13 to 2.91 Å [1 more O at 3.24 Å]", "B1": "3 O (1 at 1.35, 1 at 1.38 and 1 at 1.40 Å)", "B2, B3 and B4": "4 O at 1.44 to 1.55 Å", "O1": "1 B at 1.35 Å, 1 Bi at 2.28 Å (B–O–Bi 117°) and 2 Ba at 2.77 and 3.12 Å", "O2 and O4": "2 B at 1.40 to 1.49 Å (118 to 123° apart) and 2 Ba (1 at 2.76 to 2.77 and 1 at 3.14 to 3.19 Å)", "O3": "2 B at 1.38 and 1.51 Å (128° apart), 1 Ba at 2.76 Å and 1 Bi at 2.91 Å", "O5 and O6": "1 B at 1.48 to 1.49 Å, 2 Bi at 2.15 to 2.39 Å and 1 Ba at 2.88 to 2.92 Å", "O7": "2 B at 1.50 and 1.55 Å (116° apart), 2 Bi at 2.60 and 2.73 Å and 1 Ba at 2.86 Å", "O8": "2 B at 1.45 and 1.47 Å (120° apart) and 1 Ba at 2.86 Å", "O9": "1 B at 1.46 Å, 2 Bi at 2.13 and 2.60 Å and 1 Ba at 3.11 Å", "O10": "1 B at 1.48 Å and 3 Bi (1 at 2.20, 1 at 2.37 and 1 at 2.91 Å)"}, "shortest_distances_of_other_pairs_Å": {"Bi–B": 3.03, "Ba–B": 3.12, "Bi–Bi": 3.57}, "lowest_mixture_of_other_formulas": [{"formula": "Bi4O3(BO3)2", "space_group": "P2_1/c", "share_of_atoms": 0.441, "formation_energy_eV_per_atom": -1.764, "structure_is_from": "the Materials Project"}, {"formula": "BaB4O7", "space_group": "Pnma", "share_of_atoms": 0.353, "formation_energy_eV_per_atom": -2.807, "structure_is_from": "the Materials Project"}, {"formula": "BaB2O4", "space_group": "P2_1/c", "share_of_atoms": 0.206, "formation_energy_eV_per_atom": -2.903, "structure_is_from": "our own calculations"}], "energy_above_that_mixture_meV_per_atom": -22}, "structure": {"cell": {"a": 10.173, "b": 6.392, "c": 12.491, "beta": 102.99}, "sites": [["Ba", "4e", 0.1276, 0.0936, 0.3765], ["Bi", "4e", 0.273, 0.6493, 0.6283], ["Bi", "4e", 0.4834, 0.178, 0.6169], ["B", "4e", 0.0063, 0.1094, 0.1048], ["B", "4e", 0.1971, 0.1292, 0.659], ["B", "4e", 0.2166, 0.5842, 0.3276], ["B", "4e", 0.3879, 0.2049, 0.8297], ["O", "4e", 0.0556, 0.5818, 0.6374], ["O", "4e", 0.0889, 0.2353, 0.5766], ["O", "4e", 0.1264, 0.6641, 0.3996], ["O", "4e", 0.1323, 0.0083, 0.73], ["O", "4e", 0.2733, 0.5024, 0.0966], ["O", "4e", 0.2874, 0.7272, 0.7982], ["O", "4e", 0.2889, 0.2124, 0.2257], ["O", "4e", 0.313, 0.0653, 0.8885], ["O", "4e", 0.4385, 0.124, 0.4054], ["O", "4e", 0.4959, 0.0965, 0.7901]], "relaxed_in": "r²SCAN", "before_relaxation": {"source": "a calculated one from the Materials Project", "space_group": "P2_1/c", "cell": {"a": 10.277, "b": 6.48, "c": 12.605, "beta": 103.1}, "sites": [["Ba", "4e", 0.1279, 0.0939, 0.3771], ["Bi", "4e", 0.2722, 0.6499, 0.6286], ["Bi", "4e", 0.4825, 0.1741, 0.6179], ["B", "4e", 0.0062, 0.1105, 0.1044], ["B", "4e", 0.1972, 0.1278, 0.6594], ["B", "4e", 0.2164, 0.5851, 0.3281], ["B", "4e", 0.3881, 0.2018, 0.8311], ["O", "4e", 0.0542, 0.5806, 0.6354], ["O", "4e", 0.0889, 0.234, 0.5778], ["O", "4e", 0.1263, 0.6649, 0.3998], ["O", "4e", 0.1328, 0.0065, 0.7301], ["O", "4e", 0.2721, 0.5028, 0.0957], ["O", "4e", 0.287, 0.7264, 0.7997], ["O", "4e", 0.2904, 0.2161, 0.2257], ["O", "4e", 0.3121, 0.0639, 0.889], ["O", "4e", 0.4376, 0.1283, 0.4069], ["O", "4e", 0.4969, 0.0927, 0.7932]]}}, "notes_on_the_results": {"notes": ["Through its 12 O, Ba shares faces with 1 Bi and 1 B, edges with 3 Ba, 3 Bi and 6 B, and corners with 2 Bi and 4 B. Through its 6 O, Bi1 shares a face with 1 Ba, edges with 1 Ba and 2 Bi, and corners with 1 Ba, 1 Bi (Bi–O–Bi 120°) and 8 B. Through its 7 O, Bi2 shares edges with 2 Ba, 3 Bi and 2 B, and corners with 1 Ba, 3 Bi and 4 B. Through its 3 to 4 O, each B shares a face with 0 to 1 Ba, edges with 0 to 3 Ba and 0 to 1 Bi, and corners with 0 to 3 Ba, 2 to 5 Bi and 2 to 3 B (B–O–B 116 to 128°).", "The BaB₂O₄ in the mixture lies 8 meV per atom below a measured form, which is in space group R3c (COD 2015570).", "The relaxed crystal is itself among the listed phases, one from the Materials Project, and the Materials Project or the COD lists a sample in its space group.", "No moments survive from a start with parallel spins.", "The band gap is indirect, from a point near k = (0.25, 0.13, 0) to a point near k = (0.5, 0.33, 0). At their nearest, the two edges' k-points lie 0.26 Å⁻¹ apart. The least direct gap lies at a point near k = (0.5, 0.27, 0). Here k is in the reciprocal axes of the conventional cell.", "Its band edges weren't searched for again with spin–orbit coupling, so its gap with that may be too wide.", "Without spin–orbit coupling, a wide gap in r²SCAN of an oxide of Bi is typically within about 10% of the measured edge of absorption."]}, "run_times": {"relaxation_and_ground_state": ["The learned potential PET-MAD, first guess at the structure, which DFT may not use (68 atoms): 15 s on 4 vCPUs (Intel Xeon).", "r²SCAN single point, 3 runs (68 atoms): from 11 s (12 k-points) to 27 s (48 k-points) on 16 vCPUs (AMD EPYC), summing to 63 s.", "r²SCAN relaxation (68 atoms, 18 k-points, 8 steps): 36 s on 16 vCPUs (AMD EPYC).", "r²SCAN single point with band energies, 3 runs (68 atoms, 18 k-points): from 35 s (bands at 34 k-points) to 65 s (bands at 69 k-points) on 16 vCPUs (AMD EPYC), summing to 2.5 min.", "r²SCAN+SOC single point with band energies (68 atoms, 12 k-points, bands at 15 k-points): 83 s on 16 vCPUs (AMD EPYC).", "Together these used 90 vCPU-minutes."]}}